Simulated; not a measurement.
{"formula": "W2MoS6", "space_group": "P3m1", "property": "spontaneous polarisation and its reversal", "method": {"name": "r²SCAN+rVV10, with a search for a non-polar structure from which the Berry phase could be followed, at 0 K", "program": "The DFT code, with our own scripts for that search", "known_error": "In our tests on eight crystals a second program repeated the reference's energy within about 4 meV per atom, but those references all had sound paths to their crystals, and lay less than 200 meV per atom above them."}, "notes": ["The reference was relaxed with its symmetry held, and is given with its own axes, origin and order of sites.", "References were sought only in the crystal's primitive cell. An antipolar order that needs a larger cell wasn't tried, and could lie far lower, even below the crystal.", "The values leave out spin–orbit coupling."], "caution": "Some of these results are doubtful; see the notes after them.", "values": {"spontaneous_polarisation_μC_per_cm2": null, "switching_barrier_upper_bound_meV_per_atom": null, "polar_well_depth_upper_bound_meV_per_atom": null, "ideal_switching_field_upper_bound_MV_per_cm": null, "reference_energy_above_the_crystal_meV_per_atom": 91.0, "reference_structure": {"space_group": "R-3m", "cell": {"a": 3.177, "c": 55.878}, "sites": [["W", "6c", 0, 0, 0.2225], ["Mo", "3a", 0, 0, 0], ["S", "6c", 0, 0, 0.0829], ["S", "6c", 0, 0, 0.1388], ["S", "6c", 0, 0, 0.3052]]}}, "structure": {"cell": {"a": 3.17, "c": 19.295}, "sites": [["W", "1a", 0, 0, 0], ["W", "1b", "1/3", "2/3", 0.3237], ["Mo", "1a", 0, 0, 0.6467], ["S", "1a", 0, 0, 0.2427], ["S", "1a", 0, 0, 0.4047], ["S", "1b", "1/3", "2/3", 0.081], ["S", "1b", "1/3", "2/3", 0.566], ["S", "1b", "1/3", "2/3", 0.7274], ["S", "1b", "1/3", "2/3", 0.919]], "relaxed_in": "r²SCAN+rVV10", "starting_structure": "a calculated one from the Alexandria database"}, "ground_state": {"method": "r²SCAN+rVV10", "program": "dft", "energy_above_hull_meV_per_atom": 8, "magnetic_order": "none"}, "notes_on_the_results": {"notes": ["No polarisation or barrier is given. The reference is a non-polar structure halfway to the reversed crystal, but it has no gap, or one under 0.15 eV, in r²SCAN+rVV10 (whose gaps are usually too narrow). Each atom is taken straight to a nearby place of its kind in the reversed copy, so routes on which a group turns far, and most on which layers slide, aren't tried.", "With no path to it, a reference this high says little of how firmly the crystal is polar, and no depth is given for the polar well.", "The remaining notes are on the crystal's structure and ground state.", "At its size, the gap in r²SCAN+rVV10 is typically 20 to 40% too narrow, by our tests, and can be under half the real one."]}, "run_times": {"this_property": ["r²SCAN+rVV10 relaxation, 3 runs (9 atoms): from 12 s (56 k-points, 11 steps) to 30 s (640 k-points, 4 steps) on 16 vCPUs (AMD EPYC), summing to 60 s."]}}